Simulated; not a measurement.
{"formula": "Tl2CdFeF6", "space_group": "Immm", "property": "relaxed structure and formation energy", "method": {"name": "r²SCAN+U (U = 2.5 eV on Fe)", "program": "our DFT code", "known_error": "On oxides and halides with a U in our tests, it missed measured formation enthalpies by 0.03 eV per atom and volumes by 1% on average. Its competing phases and elements may have used any of our builds. Put on one zero, their energies agreed within 0.13 meV per atom in nine of ten, but about one magnetic run in fifty ended in another state."}, "notes": ["A learned potential took the relaxation's first steps, and DFT finished it. No distortion of lower symmetry was looked for, except any that an order of spins or orbitals brings, so the crystal may be unstable against one.", "The values with spin–orbit coupling rest on a further run, with no atom moved and the spins started along c. All the others leave it out. In our tests on six compounds, our DFT code and VASP differed by 0.01 eV per atom on average in the coupling's effect on the formation energy.", "The hull is built from a list of measured and predicted phases of these elements, in the same method. Most of those were relaxed by a learned potential and then loosely by DFT, which in a few left the potential's cell as it was.", "The energies of the metals with a U, and of O₂, F₂ and Cl₂, each have a shift that is fitted to measured formation enthalpies.", "In our tests on fluorides of Cr and Co, the method favoured the metal's higher valence by about 0.2 eV per metal atom, which bears on the energy above the hull.", "A label such as F1 counts that element's sites, in the structure's order.", "The formation energy is relative to hcp Tl, hcp Cd, Fe's fitted energy and F₂'s fitted energy.", "Our list of phases has no other structure of this formula, so none was compared.", "Its gap is called direct or indirect in the zone of the magnetic cell, which is twice as large as the crystal's primitive cell and folds its bands.", "In our tests on five chlorides and bromides, the gap in r²SCAN with a U was up to 1.5 eV too narrow. We have tested no fluoride, whose gap may be several eV too narrow.", "With spin–orbit coupling a gap in r²SCAN+U is usually too narrow, so it needn't be nearer the real one than the gap without.", "r²SCAN+U can choose the wrong magnetic order, or give one to a crystal that really has none."], "caution": "Some of these results are doubtful; see the notes after them.", "values": {"formation_energy_eV_per_atom": -2.295, "energy_above_hull_meV_per_atom": 0, "band_gap_eV": 1.81, "gap_is_direct": true, "least_direct_gap_eV": 1.81, "density_g_per_cm3": 7.26, "volume_Å3_per_atom": 15.8, "magnetic_order": "antiferromagnetic", "kind_of_order_is_decided_in_this_method": true, "net_moment_μB_per_formula_unit": 0.0, "formation_energy_with_spin_orbit_eV_per_atom": -2.254, "band_gap_with_spin_orbit_eV": 1.66, "dimensions_of_bonding": 3, "is_polar": false, "nearest_neighbours_Å": {"Fe–F": 2.05, "Cd–F": 2.21, "Tl–F": 3.0}, "neighbours": {"Tl": "12 F at 3.00 to 3.06 Å [TlF₁₂ cuboctahedron]", "Cd": "6 F (2 at 2.21 and 4 at 2.22 Å) [CdF₆ octahedron]", "Fe": "6 F (4 at 2.05 and 2 at 2.11 Å) [FeF₆ octahedron]", "F1": "1 Fe at 2.11 Å, 1 Cd at 2.21 Å (Fe–F–Cd 180°) and 4 Tl (2 at 3.00 and 2 at 3.05 Å)", "F2": "1 Fe at 2.05 Å, 1 Cd at 2.22 Å (Fe–F–Cd 178°) and 4 Tl (2 at 3.02 and 2 at 3.06 Å)"}, "shortest_distances_of_other_pairs_Å": {"Tl–Fe": 3.69, "Tl–Cd": 3.7}, "lowest_mixture_of_other_formulas": [{"formula": "TlCdF3", "space_group": "Pbam", "share_of_atoms": 0.5, "formation_energy_eV_per_atom": -2.272, "structure_is_from": "the Materials Project"}, {"formula": "TlFeF3", "space_group": "Cmmm", "share_of_atoms": 0.5, "formation_energy_eV_per_atom": -2.315, "structure_is_from": "the Materials Project"}], "energy_above_that_mixture_meV_per_atom": -1}, "structure": {"cell": {"a": 5.997, "b": 6.1, "c": 8.638}, "sites": [["Tl", "4i", 0, 0, 0.2507], ["Cd", "2b", 0, 0.5, 0.5], ["Fe", "2d", 0.5, 0, 0.5], ["F", "4j", 0.5, 0, 0.2561], ["F", "8n", 0.2363, 0.2561, 0]], "relaxed_in": "r²SCAN+U (U = 2.5 eV on Fe)", "before_relaxation": {"source": "a calculated one from the Alexandria database", "space_group": "Immm", "cell": {"a": 6.109, "b": 6.201, "c": 8.782}, "sites": [["Tl", "4i", 0, 0, 0.2506], ["Cd", "2b", 0, 0.5, 0.5], ["Fe", "2d", 0.5, 0, 0.5], ["F", "4j", 0.5, 0, 0.2566], ["F", "8n", 0.2364, 0.257, 0]]}}, "notes_on_the_results": {"notes": ["Through its 12 F, Tl shares faces with 6 Tl, 4 Cd and 4 Fe, and corners with 12 Tl. Through its 6 F, Cd shares faces with 8 Tl, and corners with 6 Fe. Through its 6 F, Fe shares faces with 8 Tl, and corners with 6 Cd.", "Occupations of the d shells' natural orbitals, out of 1 for each spin, with U = 2.5 eV on Fe: Fe, majority 1.00 × 3, 0.99 × 2 and minority 0.99, 0.09, 0.07, 0.03 × 2.", "The electrons with a U may settle in several states, and this is the lowest that a search found in this cell."]}, "run_times": {"relaxation_and_ground_state": ["The learned potential PET-OMat, first guess at the structure, which DFT may not use (10 atoms): 7 s on 4 vCPUs (Intel Xeon).", "Our DFT code, r²SCAN+U single point, 12 runs: from 8 s (10 atoms, 4×4×4 k-mesh, light settings) to 27 s (20 atoms, 36 k-points, spin-polarised, light settings) on 4 vCPUs (Intel Xeon), summing to 4.0 min.", "Our DFT code, r²SCAN+U search for the lowest filling of the orbitals, 2 runs (spin-polarised, light settings): 22 s (10 atoms, 16 k-points) and 27 s (20 atoms, 8 k-points) on 4 vCPUs (Intel Xeon).", "Our DFT code, r²SCAN+U relaxation (10 atoms, 4×4×4 k-mesh, spin-polarised, 7 steps): 32 s on 4 vCPUs (Intel Xeon).", "Our DFT code, r²SCAN+U relaxation, 3 runs (spin-polarised, 2 steps): from 13 s (10 atoms, 288 k-points) to 30 s (20 atoms, 180 k-points) on 16 vCPUs (Intel Xeon), summing to 60 s.", "Our DFT code, r²SCAN+U single point with band energies, 3 runs (20 atoms, spin-polarised): from 12 s (24 k-points, bands at 10 k-points) to 56 s (180 k-points, bands at 77 k-points) on 16 vCPUs (Intel Xeon), summing to 1.8 min.", "Our DFT code, r²SCAN+U+SOC single point with band energies, 2 runs (20 atoms, 24 k-points): 54 s (bands at 10 k-points) and 61 s (with a search for the band edges over many further k-points) on 16 vCPUs (Intel Xeon).", "Together these used 98 vCPU-minutes."]}}